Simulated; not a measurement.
{"formula": "C17H12N6O3S2", "space_group": "C2/c", "property": "relaxed structure and formation energy", "method": {"name": "r²SCAN+rVV10", "program": "dft", "known_error": "On molecular and organic crystals with hydrogen in our tests, none with a Hubbard U, it put 14 formation energies 0.1 eV per atom below their measured enthalpies, and made volumes 5% too small, on average. Its competing phases and elements may have used any of our builds. Put on one zero, their energies agreed within 0.13 meV per atom in nine of ten, but about one magnetic run in fifty ended in another state."}, "notes": ["The hull is built from a list of measured and predicted phases of these elements, in the same method. Most of those were relaxed by a learned potential and then loosely by DFT, which in a few left the potential's cell as it was.", "The formation energy leaves out zero-point energy, which matters with so much hydrogen.", "The cohesive energy is relative to free atoms, and not to free molecules.", "An organic compound can lie far above the hull and still keep, since its bonds change only over high barriers.", "The groups are judged by their atoms' distances, and leave out bonds to metals.", "A label such as C1 counts that element's sites, in the structure's order.", "The formation energy is relative to graphite, H₂ molecules, O₂ molecules, N₂ molecules and orthorhombic S₈.", "Our list of phases has no other structure of this formula, so none was compared.", "In a crystal of molecules, the gap in r²SCAN+rVV10 was typically 35 to 45% narrower than by G₀W₀ in our tests."], "structure": {"cell": {"a": 14.073, "b": 7.495, "c": 16.597, "beta": 101.34}, "sites": [["C", "4e", 0, 0.2002, 0.25], ["C", "8f", 0.0064, 0.201, 0.901], ["C", "8f", 0.0081, 0.2334, 0.9837], ["C", "8f", 0.0798, 0.2721, 0.8656], ["C", "8f", 0.0822, 0.313, 0.2314], ["C", "8f", 0.1457, 0.4009, 0.996], ["C", "8f", 0.1508, 0.3754, 0.9137], ["C", "8f", 0.2109, 0.135, 0.3421], ["C", "8f", 0.2189, 0.4932, 0.5486], ["H", "8f", 0.05, 0.1186, 0.6345], ["H", "8f", 0.0475, 0.1788, 0.4866], ["H", "8f", 0.064, 0.3524, 0.1662], ["H", "8f", 0.0821, 0.2437, 0.802], ["H", "8f", 0.0914, 0.4334, 0.2691], ["H", "8f", 0.2097, 0.435, 0.8899], ["O", "4e", 0, 0.0396, 0.25], ["O", "8f", 0.2091, 0.4622, 0.6277], ["N", "8f", 0.0764, 0.3306, 0.0312], ["N", "8f", 0.157, 0.1641, 0.396], ["N", "8f", 0.2033, 0.0791, 0.4673], ["S", "8f", 0.1952, 0.1961, 0.2402]], "relaxed_in": "r²SCAN+rVV10", "before_relaxation": {"source": "a measured one from the Crystallography Open Database", "space_group": "C2/c", "cell": {"a": 14.266, "b": 7.834, "c": 16.703, "beta": 100.25}, "sites": [["C", "4e", 0, 0.1876, 0.25], ["C", "8f", 0.011, 0.2137, 0.9048], ["C", "8f", 0.0122, 0.2419, 0.9856], ["C", "8f", 0.0817, 0.2824, 0.8692], ["C", "8f", 0.0834, 0.2944, 0.2358], ["C", "8f", 0.1472, 0.4016, 0.9971], ["C", "8f", 0.1512, 0.3797, 0.9161], ["C", "8f", 0.21, 0.1238, 0.3439], ["C", "8f", 0.2202, 0.4976, 0.5487], ["H", "8f", 0.0382, 0.1475, 0.6263], ["H", "8f", 0.0375, 0.1942, 0.4905], ["H", "8f", 0.0675, 0.3471, 0.1812], ["H", "8f", 0.0828, 0.2635, 0.8132], ["H", "8f", 0.0928, 0.3879, 0.2763], ["H", "8f", 0.2007, 0.4304, 0.893], ["O", "4e", 0, 0.0351, 0.25], ["O", "8f", 0.2118, 0.4719, 0.6282], ["N", "8f", 0.0798, 0.333, 0.0333], ["N", "8f", 0.1587, 0.1557, 0.3977], ["N", "8f", 0.2056, 0.0752, 0.4692], ["S", "8f", 0.193, 0.181, 0.2421]]}}, "values": {"formation_energy_eV_per_atom": -0.03, "energy_above_hull_meV_per_atom": 317, "cohesive_energy_eV_per_atom": 5.09, "band_gap_eV": 2.92, "gap_is_direct": false, "least_direct_gap_eV": 3.08, "density_g_per_cm3": 1.6, "volume_Å3_per_atom": 10.73, "magnetic_order": "none", "covalent_groups_of_non_metals_per_formula_unit": {"C17H12N6O3S2": 1}, "dimensions_of_bonding": 0, "is_polar": false, "nearest_neighbours_Å": {"C–H": 1.08, "C–O": 1.2, "C–N": 1.29, "C–S": 1.72}, "neighbours": {"C1": "1 O at 1.20 Å and 2 C at 1.51 Å", "C2, C4 and C7": "1 H at 1.08 Å and 2 C at 1.39 to 1.40 Å (C–C–C 118 to 119°)", "C3": "1 H at 1.08 Å, 1 N at 1.33 Å and 1 C at 1.39 Å (N–C–C 123°)", "C5": "2 H at 1.09 and 1.10 Å (109° apart), 1 C at 1.51 Å and 1 S at 1.80 Å (C–C–S 114°)", "C6": "1 N at 1.34 Å and 2 C at 1.40 and 1.45 Å", "C8": "1 N at 1.30 Å, 1 O at 1.35 Å (N–C–O 113°) and 1 S at 1.72 Å", "C9": "1 N at 1.29 Å, 1 O at 1.37 Å and 1 C at 1.45 Å", "H1, H2, H3, H4, H5 and H6": "1 C at 1.08 to 1.10 Å", "O1": "1 C at 1.20 Å", "O2": "2 C at 1.35 and 1.37 Å (102° apart)", "N1": "2 C at 1.33 and 1.34 Å (117° apart)", "N2 and N3": "1 C at 1.29 to 1.30 Å and 1 N at 1.39 Å (C–N–N 106 to 107°)", "S": "2 C at 1.72 and 1.80 Å (99° apart)"}, "lowest_mixture_of_other_formulas": [{"formula": "NH4CH2O2N", "space_group": "Ibam", "share_of_atoms": 0.393, "formation_energy_eV_per_atom": -0.731, "structure_is_from": "the Materials Project"}, {"formula": "C", "share_of_atoms": 0.389}, {"formula": "(NH4)2S5", "space_group": "P2_1/c", "share_of_atoms": 0.147, "formation_energy_eV_per_atom": -0.3, "structure_is_from": "the Materials Project"}, {"formula": "N2", "space_group": "P4_2/mnm", "share_of_atoms": 0.057, "formation_energy_eV_per_atom": -0.047, "structure_is_from": "the Materials Project"}, {"formula": "(NH4)2SO4", "space_group": "Pna2_1", "share_of_atoms": 0.013, "formation_energy_eV_per_atom": -0.92, "structure_is_from": "the Materials Project"}], "energy_above_that_mixture_meV_per_atom": 317}, "measured": ["Measured at an unlisted temperature: a = 14.266 Å, b = 7.834 Å, c = 16.703 Å and β = 100.25° (Xia et al., Acta Crystallographica E, 2011; COD 2229086). The relaxed volume is 6.6% smaller. In the measured cell, the relaxed fractional coordinates put every atom but H within 0.17 Å of its measured place, and every H within 0.38 Å. A measured place of H is often rough, above all where it was found with X-rays, which hardly see H and put it too near the atom that it is bonded to."], "notes_on_the_results": {"notes": ["DFT reaches this structure both by itself and after a learned potential has taken the relaxation's first steps. No distortion of lower symmetry was looked for, except any that an order of spins or orbitals brings, so the crystal may be unstable against one.", "Its volume ends 7% smaller than in the measured structure from which it began. The calculation leaves out thermal and zero-point expansion.", "The strongest bonds, judged by their lengths, form separate C₁₇H₁₂O₃N₆S₂ groups, and the shortest contact between those is H–N at 2.29 Å. Between atoms other than H it is N–N at 2.98 Å.", "No moments survive from a start with parallel spins.", "The band gap is indirect, from a point near k = (1, 0.31, 0) to Γ. The least direct gap lies at a point near k = (0.48, 0, −0.47). Here k is in the reciprocal axes of the conventional cell."]}, "run_times": {"relaxation_and_ground_state": ["The learned potential PET-MAD, first guess at the structure, which DFT may not use (80 atoms): 46 s on 4 vCPUs (AMD EPYC).", "r²SCAN+rVV10 single point, 2 runs (80 atoms, 15 k-points, spin-polarised): 20 to 34 s each on 16 vCPUs (Intel Xeon).", "r²SCAN+rVV10 relaxation, 5 runs (80 atoms): from 14 s (15 k-points, 2 steps) to 63 s (15 k-points, 13 steps) on 16 vCPUs, summing to 2.8 min.", "r²SCAN+rVV10 single point with band energies, 3 runs (80 atoms, 15 k-points): from 15 s (bands at 11 k-points) to 28 s (bands at 51 k-points) on 16 vCPUs, summing to 61 s.", "Together these used 78 vCPU-minutes."]}}